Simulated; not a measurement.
{"formula": "La2O2Te", "space_group": "I4/mmm", "property": "relaxed structure and ground state", "method": {"name": "RPBE", "program": "dft", "in_general": "The crystal is relaxed with density functional theory in a plane-wave PAW code, using RPBE, a GGA functional, with spin. DFT starts from a learned potential's guess (PET-MAD or PET-OMat) where that lies near the starting structure, and from the starting structure too where the guess goes far. A few collinear magnetic orders are tried wherever a moment survives, and the relaxation keeps the starting symmetry unless such an order lowers it. All this is at 0 K, for perfectly ordered crystals, without zero-point energy, spin–orbit coupling, a Hubbard U or long-range dispersion forces.", "caveats": ["Spin–orbit coupling, which is left out, may narrow this gap. In our tests on 257 tellurides, pooled over methods from PBE and r²SCAN to hybrids and G₀W₀, it took 0.2 eV off the gap in the median, and up to 0.6."]}, "values": {"volume_Å3_per_atom": 23.32, "density_g_per_cm3": 6.23, "formation_energy_eV_per_atom": -2.886, "band_gap_eV": 2.06, "least_direct_gap_eV": 2.2, "magnetic_order": "none"}, "structure": {"cell": {"a": 4.175, "c": 13.382}, "sites": [["La", "4e", 0, 0, 0.3399], ["O", "4d", 0, 0.5, 0.25], ["Te", "2a", 0, 0, 0]], "relaxed_in": "RPBE", "starting_structure": "a measured one from the Crystallography Open Database", "before_relaxation": {"space_group": "I4/mmm", "cell": {"a": 4.123, "c": 13.096}, "sites": [["La", "4e", 0, 0, 0.3417], ["O", "4d", 0, 0.5, 0.25], ["Te", "2a", 0, 0, 0]]}}, "measured": ["Measured at an unlisted temperature: a = 4.123 Å and c = 13.096 Å (Weber and Schleid, Zeitschrift für anorganische und allgemeine Chemie 625, 1833, 1999; COD 1522145). The relaxed volume is 4.8% larger. In the measured cell, the relaxed fractional coordinates put every atom within 0.03 Å of its measured place."], "notes_on_the_results": {"notes": ["Relaxed La₂O₂Te: space group I4/mmm, 5 atoms in the primitive cell, 23.32 Å³ per atom, 6.23 g/cm³", "Neighbours: La has 4 O at 2.41 Å and 4 Te at 3.65 Å [LaO₄Te₄ square antiprism]. O has 4 La at 2.41 Å. Te has 8 La at 3.65 Å. The shortest La–La distance is 3.81 Å.", "Formation energy: −2.886 eV per atom, from double hcp La (space group P6_3/mmc), O₂ molecules and trigonal Te (space group P3_121).", "Magnetism: no moments survive from a start with parallel spins.", "Band gap (RPBE): 2.06 eV, indirect, from a point near k = (0.33, 0, 0) to the zone-boundary point k = (0, 0, 1). The least direct gap is 2.20 eV, at Γ. Spin–orbit coupling, which is left out, may narrow this gap. In our tests on 257 tellurides, pooled over methods from PBE and r²SCAN to hybrids and G₀W₀, it took 0.2 eV off the gap in the median, and up to 0.6. Here k is in the reciprocal axes of the conventional cell."]}, "run_times": {"this_calculation": ["RPBE single point, 2 runs (5 atoms): 8 s (400 k-points) and 11 s (100 k-points, spin-polarised) on 4 vCPUs.", "RPBE relaxation (5 atoms, 100 k-points, 6 steps): 6 s on 4 vCPUs (AMD EPYC).", "RPBE single point with band energies, 2 runs (5 atoms, 72 k-points): 5 s (bands at 19 k-points) and 16 s (bands at 61 k-points) on 4 vCPUs.", "Together these used 3.1 vCPU-minutes."]}}